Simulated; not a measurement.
{"series": "Core levels after a step on amorphous SiO₂ with 4.1 OH per nm²: SiHL₃ binds at O–H and loses L as HL", "what_changes": "the ligand L", "about": "These values are gathered from the members' own records, and the series may have further members that aren't given here. A pair of members is compared in the methods that have both. The methods disagree on it if two put it in opposite orders, each by more than any stated margin, and it's otherwise too close to tell if one is within that margin. Signs are counted likewise. A percentage is null where the mean size is within the margin. Agreement between methods doesn't show that they're right.", "quantities": [{"quantity": "Si 2p3/2 binding energy from the clean face's vacuum level, in eV", "methods_and_checks": ["Plane-wave PAW DFT in VASP 6.6.1, as the difference of total energies with and without a core hole, corrected on a surface for the hole's periodic images. Each functional takes the same structure, which r²SCAN+rVV10 in our DFT code relaxed, mostly from a learned potential's proposal. Each element's binding energies are tied to one measured line, so the functionals' agreement on their size shows little, and it's their changes between members that test them. The runs have a frozen core, and on our test molecules r²SCAN's 2p shifts of Al, Si, P and S were on average 6 to 7% larger than all-electron PySCF's, by up to 0.6 eV, and some metals' were off by as large a share or more. A small shift whose initial- and final-state parts nearly cancel can be off by a larger one. A member with unlike atoms of an element gives the sort that its note names. Unless the quantity names an element, that atom can be of another element from one member to the next, as the one that binds comes first. Outside metals each face has its own zero, its vacuum level, so a change of binding energy between faces includes that of their potentials, and spectra wouldn't show it as it stands. Members can differ in their site and coverage, and their own records have the known errors."], "members": [{"member": "Cl", "note": "2p3/2 of Si in Cl2HSi, bonded to H and 2 Cl, and to O of the surface; its sort is unchecked against measurements", "r²SCAN": 109.06, "HSE06": 109.12, "PBEsol": 108.85}, {"member": "NMe₂", "note": "2p3/2 of Si in C4H13N2Si, bonded to H and 2 N, and to O of the surface; its sort is unchecked against measurements", "r²SCAN": 107.25, "HSE06": 107.3, "PBEsol": 107.11}], "agreement": {"margin": 0.1, "all methods": {"on_each_member's_sign": {"agree": 2, "disagree": 0}, "on_each_pair's_order": {"agree": 1, "disagree": 0}}, "HSE06 against r²SCAN": {"on_each_member's_sign": {"agree": 2, "disagree": 0}, "on_each_pair's_order": {"agree": 1, "disagree": 0}, "mean_difference": 0.055, "mean_absolute_difference_as_percent_of_the_mean_size": 0.1, "mean_absolute_difference_in_changes_between_members_as_percent_of_their_mean_size": 0.6}, "PBEsol against r²SCAN": {"on_each_member's_sign": {"agree": 2, "disagree": 0}, "on_each_pair's_order": {"agree": 1, "disagree": 0}, "mean_difference": -0.175, "mean_absolute_difference_as_percent_of_the_mean_size": 0.2, "mean_absolute_difference_in_changes_between_members_as_percent_of_their_mean_size": 3.9}}}, {"quantity": "shift from the substrate's own line, of a surface atom that the species has changed, in eV", "methods_and_checks": ["Plane-wave PAW DFT in VASP 6.6.1, as the difference of total energies with and without a core hole, corrected on a surface for the hole's periodic images. Each functional takes the same structure, which r²SCAN+rVV10 in our DFT code relaxed, mostly from a learned potential's proposal. Each element's binding energies are tied to one measured line, so the functionals' agreement on their size shows little, and it's their changes between members that test them. The runs have a frozen core, and on our test molecules r²SCAN's 2p shifts of Al, Si, P and S were on average 6 to 7% larger than all-electron PySCF's, by up to 0.6 eV, and some metals' were off by as large a share or more. A small shift whose initial- and final-state parts nearly cancel can be off by a larger one. A member with unlike atoms of an element gives the sort that its note names. Unless the quantity names an element, that atom can be of another element from one member to the next, as the one that binds comes first. Outside metals each face has its own zero, its vacuum level, so a change of binding energy between faces includes that of their potentials, and spectra wouldn't show it as it stands. Members can differ in their site and coverage, and their own records have the known errors."], "members": [{"member": "Cl", "note": "1s of surface O bonded to Si, and to Si of the species; its sort is unchecked against measurements", "r²SCAN": 0.31, "HSE06": 0.32, "PBEsol": 0.33}, {"member": "NMe₂", "note": "1s of surface O bonded to Si, and to Si of the species; its sort is unchecked against measurements", "r²SCAN": -0.18, "HSE06": -0.18, "PBEsol": -0.14}], "agreement": {"margin": 0.1, "all methods": {"on_each_member's_sign": {"agree": 2, "disagree": 0}, "on_each_pair's_order": {"agree": 1, "disagree": 0}}, "HSE06 against r²SCAN": {"on_each_member's_sign": {"agree": 2, "disagree": 0}, "on_each_pair's_order": {"agree": 1, "disagree": 0}, "mean_difference": 0.005, "mean_absolute_difference_as_percent_of_the_mean_size": 2.0, "mean_absolute_difference_in_changes_between_members_as_percent_of_their_mean_size": 2.0}, "PBEsol against r²SCAN": {"on_each_member's_sign": {"agree": 2, "disagree": 0}, "on_each_pair's_order": {"agree": 1, "disagree": 0}, "mean_difference": 0.03, "mean_absolute_difference_as_percent_of_the_mean_size": 12.2, "mean_absolute_difference_in_changes_between_members_as_percent_of_their_mean_size": 4.1}}}]}